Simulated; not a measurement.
{"material": "amorphous Al₀.₅Sc₀.₅O₀.₉₁N₀.₃₉ on 4H-SiC", "family": "amorphous insulators on GaN and silicon carbide", "design": {"channel": "4H-SiC", "host": "Al", "guest": "Sc", "share": 0.5, "nitrogen": 0.3}, "what": "one cell of amorphous Al₀.₅Sc₀.₅O₀.₉₁N₀.₃₉", "formula": "Al26Sc26N20O48", "method": "Quenched from the melt with the learned potential PET-MAD, which also gave the vibrations, and relaxed with its cell in r²SCAN (our DFT code). The gap with vibrations is from one snapshot, so its difference from the gap at rest is noisy. A gap is at Γ. It passes over one filled level for every 20 anions, and up to as many empty ones that are spread over fewer than ten atoms. The optical permittivity is from r²SCAN in VASP.", "check_against_measurements": {"summary": "Barriers for holes were compared with 18 photoemission values from three groups, mostly of simple oxides on GaN. A change of insulator within one group's values was 0.63 eV off, against 1.03 eV for predicting no change, but among the metal oxides alone it was hardly better than predicting no change. Barriers for electrons failed the same check (1.6 eV off, no better than no change), and oxynitrides, the interface's own dipole and the other properties are unchecked.", "properties": {"barrier for holes": {"bar": "missed, with an error in a change of 0.63 eV, where 0.5 was allowed and predicting no change gives 1.03", "least_change_taken_as_resolved": "0.65 eV"}}, "failed": {"barrier for electrons": "an error in a change of 1.63 eV, against a bar of 0.50 and 1.60 for predicting no change"}}, "known_limit": "Against 12 measured cases on GaN and SiC, ten of this method's conduction edges were within about 0.8 eV, as often high as low. MgO's was about 3 eV too low, and that of an oxide of Al and Ti 1.5 eV too high. So a change in the barrier for electrons between insulators was no better than predicting none.", "caveats": ["By our own rule, a cell is partly crystallised if its cations' strongest Bragg peak is over half a perfect crystal's. Glassy ones have 0.15 to 0.4 of it, and some lie between.", "The hybrid's gaps of these glasses can miss those of real films by about 2 eV either way. Silica's is 9.9 eV against a measured 8.9 (Afanas'ev and Stesmans, 2000), and MgO's barriers on GaN are 2.3 eV for holes and 0.1 for electrons, against a measured 1.2 and 2.8 (Supardan and colleagues, 2019)."], "quench_ps": 13.8, "partly_crystallised": false, "gap_ev": {"r2scan": 3.216, "hse06": 4.2, "dielectric_dependent_pbe0": 4.941, "dielectric_dependent_pbe0_with_vibrations": 4.724}, "cations": {"Al": {"anions_around": 4.192, "median_bond_angstrom": 1.828}, "Sc": {"anions_around": 5.577, "median_bond_angstrom": 2.138}}, "largest_force_left_ev_angstrom": 0.016, "structure_from_learned_potential": {"lattice_angstrom": [[11.421, 0.0, 0.0], [0.0, 11.421, 0.0], [0.0, 0.0, 11.421]], "sites_fractional": [["O", 0.5481, 0.8761, 0.655], ["N", 0.924, 0.4708, 0.0434], ["Sc", 0.8704, 0.8186, 0.2029], ["N", 0.4886, 0.2006, 0.9115], ["O", 0.1113, 0.8127, 0.3903], ["Al", 0.7251, 0.9545, 0.9829], ["Al", 0.6391, 0.6733, 0.2102], ["O", 0.8163, 0.5323, 0.4487], ["O", 0.2331, 0.3112, 0.3296], ["Sc", 0.5646, 0.1524, 0.4776], ["O", 0.8271, 0.1627, 0.4021], ["O", 0.9916, 0.9799, 0.4882], ["Al", 0.4952, 0.8461, 0.0473], ["O", 0.0581, 0.5453, 0.4011], ["Al", 0.0589, 1.0, 0.0619], ["O", 0.2225, 0.8251, 0.1694], ["Al", 0.3253, 0.034, 0.4242], ["O", 0.1746, 0.3789, 0.5412], ["O", 0.2688, 0.6088, 0.85], ["Al", 0.4525, 0.0404, 0.9266], ["Al", 0.9174, 0.3524, 0.1487], ["Sc", 0.6668, 0.9924, 0.7119], ["Al", 0.405, 0.2982, 0.0102], ["Al", 0.6552, 0.4864, 0.8272], ["Al", 0.0966, 0.5226, 0.5541], ["N", 0.3546, 0.9079, 0.5272], ["N", 0.0928, 0.8979, 0.9363], ["N", 0.1996, 0.049, 0.3258], ["Al", 0.9095, 0.8645, 0.5769], ["O", 0.9769, 0.2988, 0.8231], ["Sc", 0.2312, 0.774, 0.5103], ["O", 0.8023, 0.2527, 0.1475], ["O", 0.5812, 0.8168, 0.171], ["Sc", 0.5322, 0.3949, 0.5867], ["O", 0.1477, 0.4159, 0.9057], ["Al", 0.2903, 0.9653, 0.1927], ["Sc", 0.3794, 0.1724, 0.6946], ["N", 0.986, 0.674, 0.2076], ["N", 0.9447, 0.7727, 0.7049], ["O", 0.5702, 0.1724, 0.2967], ["Al", 0.882, 0.0871, 0.527], ["Al", 0.0204, 0.5991, 0.0708], ["Sc", 0.1327, 0.2435, 0.9213], ["Sc", 0.6602, 0.2431, 0.0412], ["O", 0.3851, 0.4506, 0.9844], ["Sc", 0.5722, 0.0015, 0.2416], ["O", 0.8227, 0.8443, 0.0346], ["O", 0.0058, 0.1215, 0.9711], ["O", 0.8033, 0.9742, 0.8467], ["O", 0.7284, 0.1918, 0.8779], ["Sc", 0.985, 0.474, 0.8596], ["O", 0.7706, 0.6751, 0.2901], ["Sc", 0.2094, 0.7624, 0.007], ["Al", 0.9088, 0.5804, 0.3217], ["Sc", 0.8116, 0.3541, 0.4286], ["O", 0.0414, 0.2753, 0.2], ["N", 0.5691, 0.1462, 0.668], ["O", 0.3956, 0.7357, 0.7198], ["O", 0.9313, 0.1484, 0.6611], ["N", 0.375, 0.1706, 0.5047], ["Sc", 0.4585, 0.6007, 0.3965], ["Al", 0.78, 0.5259, 0.0021], ["O", 0.9004, 0.4241, 0.2853], ["Sc", 0.1766, 0.991, 0.8022], ["O", 0.7523, 0.9404, 0.2933], ["O", 0.4071, 0.9731, 0.2989], ["O", 0.2011, 0.0504, 0.0936], ["N", 0.5948, 0.7437, 0.4511], ["O", 0.3064, 0.6754, 0.3765], ["O", 0.4248, 0.9859, 0.0772], ["Sc", 0.8315, 0.0927, 0.2342], ["O", 0.685, 0.6261, 0.0686], ["N", 0.6668, 0.4144, 0.9725], ["N", 0.5407, 0.5925, 0.8188], ["Al", 0.246, 0.5102, 0.9709], ["Al", 0.7236, 0.8951, 0.4393], ["O", 0.9657, 0.3181, 0.4983], ["O", 0.5097, 0.3238, 0.1244], ["Al", 0.505, 0.8687, 0.4978], ["O", 0.7345, 0.6433, 0.6271], ["O", 0.1788, 0.1776, 0.7602], ["N", 0.9945, 0.5187, 0.6807], ["O", 0.8432, 0.7845, 0.461], ["Sc", 0.5341, 0.3562, 0.2969], ["Al", 0.3683, 0.886, 0.6906], ["Al", 0.8689, 0.6243, 0.7005], ["O", 0.1821, 0.5883, 0.0917], ["Sc", 0.0429, 0.2885, 0.6574], ["Al", 0.3045, 0.3155, 0.4683], ["Al", 0.4164, 0.6771, 0.8639], ["Al", 0.6052, 0.2369, 0.7964], ["N", 0.78, 0.97, 0.5762], ["O", 0.5782, 0.9284, 0.9284], ["N", 0.3576, 0.005, 0.7998], ["Sc", 0.3378, 0.54, 0.6874], ["Al", 0.0692, 0.9596, 0.348], ["O", 0.6417, 0.3731, 0.7256], ["N", 0.547, 0.5411, 0.249], ["Sc", 0.1612, 0.6919, 0.2708], ["N", 0.206, 0.6225, 0.6065], ["N", 0.3908, 0.7439, 0.9993], ["O", 0.2625, 0.2595, 0.0476], ["Sc", 0.5692, 0.6912, 0.666], ["O", 0.6367, 0.3276, 0.4574], ["Al", 0.7397, 0.6651, 0.4648], ["Sc", 0.0699, 0.3673, 0.3639], ["O", 0.4823, 0.5626, 0.5769], ["O", 0.4222, 0.4108, 0.4246], ["Sc", 0.193, 0.1943, 0.2035], ["Sc", 0.9362, 0.8172, 0.8914], ["O", 0.5874, 0.9821, 0.4339], ["O", 0.3828, 0.3591, 0.6711], ["Sc", 0.8878, 0.143, 0.8374], ["Sc", 0.5378, 0.5074, 0.0619], ["Sc", 0.1139, 0.6946, 0.7473], ["O", 0.6946, 0.0565, 0.0974], ["O", 0.1967, 0.8559, 0.6935], ["O", 0.8028, 0.5568, 0.8393], ["N", 0.9759, 0.9773, 0.2067], ["N", 0.0308, 0.6595, 0.919]]}, "structure_after_r2scan": {"lattice_angstrom": [[11.549, 0.223, 0.053], [0.223, 11.355, 0.289], [0.053, 0.289, 11.293]], "sites_fractional": [["O", 0.5805, 0.8652, 0.6438], ["N", 0.9243, 0.4762, 0.0477], ["Sc", 0.8719, 0.8202, 0.2078], ["N", 0.4749, 0.1988, 0.8986], ["O", 0.1085, 0.8047, 0.3889], ["Al", 0.7185, 0.9541, 0.9842], ["Al", 0.6404, 0.6734, 0.21], ["O", 0.8132, 0.5309, 0.4544], ["O", 0.2269, 0.3108, 0.3446], ["Sc", 0.5568, 0.1484, 0.4752], ["O", 0.8392, 0.1652, 0.3878], ["O", 0.9971, 0.9825, 0.4841], ["Al", 0.4917, 0.8411, 0.0453], ["O", 0.049, 0.5316, 0.4089], ["Al", 0.0593, 0.0009, 0.063], ["O", 0.2179, 0.8324, 0.1586], ["Al", 0.3283, 0.0307, 0.4182], ["O", 0.1598, 0.3687, 0.5485], ["O", 0.2649, 0.6169, 0.8513], ["Al", 0.442, 0.0366, 0.9159], ["Al", 0.9188, 0.3534, 0.1551], ["Sc", 0.6697, 0.991, 0.7105], ["Al", 0.408, 0.3002, 0.0062], ["Al", 0.6613, 0.4845, 0.8246], ["Al", 0.0974, 0.5212, 0.5596], ["N", 0.3631, 0.8987, 0.5192], ["N", 0.0903, 0.9088, 0.9301], ["N", 0.2001, 0.0411, 0.3217], ["Al", 0.9097, 0.8802, 0.581], ["O", 0.9684, 0.3002, 0.8192], ["Sc", 0.2382, 0.768, 0.5006], ["O", 0.8065, 0.2579, 0.1423], ["O", 0.5814, 0.8215, 0.17], ["Sc", 0.5289, 0.3838, 0.5828], ["O", 0.145, 0.4109, 0.9131], ["Al", 0.2892, 0.9702, 0.1812], ["Sc", 0.3787, 0.1672, 0.6982], ["N", 0.9856, 0.6696, 0.2114], ["N", 0.9382, 0.7822, 0.7099], ["O", 0.5781, 0.1733, 0.294], ["Al", 0.9118, 0.1115, 0.5281], ["Al", 0.0199, 0.6005, 0.0724], ["Sc", 0.1388, 0.2329, 0.9495], ["Sc", 0.666, 0.2484, 0.0427], ["O", 0.384, 0.453, 0.9719], ["Sc", 0.579, 0.0046, 0.238], ["O", 0.8223, 0.8458, 0.0396], ["O", 0.9926, 0.128, 0.9837], ["O", 0.7988, 0.9763, 0.848], ["O", 0.7257, 0.196, 0.8763], ["Sc", 0.9835, 0.4714, 0.8621], ["O", 0.77, 0.6805, 0.2945], ["Sc", 0.212, 0.7634, 0.9979], ["Al", 0.9072, 0.574, 0.3263], ["Sc", 0.8059, 0.3506, 0.4375], ["O", 0.045, 0.2748, 0.2054], ["N", 0.5663, 0.1495, 0.6654], ["O", 0.3983, 0.7397, 0.7163], ["O", 0.9901, 0.1045, 0.6894], ["N", 0.3717, 0.1621, 0.5048], ["Sc", 0.4584, 0.5961, 0.395], ["Al", 0.7795, 0.5306, 0.0028], ["O", 0.8984, 0.4173, 0.2943], ["Sc", 0.153, 0.0001, 0.7825], ["O", 0.757, 0.9511, 0.2893], ["O", 0.4095, 0.992, 0.284], ["O", 0.1917, 0.0698, 0.0849], ["N", 0.5778, 0.7194, 0.4489], ["O", 0.3041, 0.6715, 0.3676], ["O", 0.4054, 0.9758, 0.0612], ["Sc", 0.8402, 0.0971, 0.2271], ["O", 0.6853, 0.6329, 0.0663], ["N", 0.6721, 0.42, 0.9759], ["N", 0.5415, 0.5893, 0.8245], ["Al", 0.2412, 0.5073, 0.9713], ["Al", 0.7436, 0.9395, 0.4435], ["O", 0.9542, 0.2732, 0.5231], ["O", 0.5115, 0.3247, 0.1167], ["Al", 0.5158, 0.8589, 0.4963], ["O", 0.7353, 0.6437, 0.6284], ["O", 0.1888, 0.1864, 0.7833], ["N", 0.9982, 0.5365, 0.6857], ["O", 0.8265, 0.804, 0.4734], ["Sc", 0.5347, 0.3582, 0.2896], ["Al", 0.3465, 0.8844, 0.6829], ["Al", 0.867, 0.6352, 0.7029], ["O", 0.1816, 0.5882, 0.0923], ["Sc", 0.0602, 0.2697, 0.6761], ["Al", 0.3049, 0.3169, 0.4818], ["Al", 0.4155, 0.6757, 0.862], ["Al", 0.6005, 0.2332, 0.795], ["N", 0.7937, 0.0079, 0.5792], ["O", 0.5749, 0.9305, 0.9273], ["N", 0.3478, 0.0002, 0.7893], ["Sc", 0.3389, 0.5337, 0.6928], ["Al", 0.0712, 0.9553, 0.3451], ["O", 0.6337, 0.3743, 0.7261], ["N", 0.55, 0.5398, 0.2433], ["Sc", 0.1614, 0.6921, 0.2638], ["N", 0.2104, 0.6152, 0.6036], ["N", 0.3964, 0.7319, 0.0031], ["O", 0.2717, 0.2693, 0.0624], ["Sc", 0.568, 0.6822, 0.6616], ["O", 0.6368, 0.3229, 0.4534], ["Al", 0.7353, 0.6733, 0.4642], ["Sc", 0.0637, 0.3541, 0.3803], ["O", 0.4778, 0.5506, 0.5822], ["O", 0.4211, 0.4047, 0.4197], ["Sc", 0.2006, 0.1999, 0.2158], ["Sc", 0.9358, 0.8242, 0.8933], ["O", 0.5925, 0.9776, 0.432], ["O", 0.367, 0.3539, 0.6502], ["Sc", 0.8885, 0.1403, 0.8441], ["Sc", 0.5355, 0.5186, 0.0486], ["Sc", 0.1067, 0.6919, 0.743], ["O", 0.6911, 0.0606, 0.0916], ["O", 0.1891, 0.8567, 0.6839], ["O", 0.8042, 0.558, 0.8387], ["N", 0.9798, 0.971, 0.2064], ["N", 0.0329, 0.6657, 0.9198]]}, "run_times": ["r²SCAN and HSE06 on the channel's crystal in our DFT code (8 atoms): 8 s on 16 vCPUs (Intel Xeon).", "melt, quench and vibrations of the glass with PET-MAD, 6 runs (120 atoms): 1,239 to 2,184 s each on 4 vCPUs (AMD EPYC, Intel Xeon).", "r²SCAN relaxation of the glass in our DFT code, 6 runs (120 atoms): 134 to 387 s each on 16 vCPUs (AMD EPYC).", "levels of the glass in our DFT code, once with HSE06 and twice with dielectric-dependent PBE0, 6 runs (120 atoms): 192 to 407 s each on 16 vCPUs (AMD EPYC).", "melt and quench of the insulator on the channel with PET-MAD, 10 runs (289 atoms): 749 to 1,303 s each on 16 vCPUs (AMD EPYC, Intel Xeon).", "r²SCAN relaxation of the stack in our DFT code, 10 runs (385 atoms): 165 to 836 s each on 16 vCPUs (AMD EPYC, Intel Xeon)."]}